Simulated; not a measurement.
{"material": "amorphous Zr₄₀Hf₃₂Al₂₈ oxide", "family": "amorphous high-κ oxides", "design": {"base": "Al", "second": "Hf", "second_percent": 32, "third": "Zr", "third_percent": 40, "fourth": null, "fourth_percent": 0, "nitrogen": 0}, "nominal_atomic_percent": {"Al": 9.79, "Hf": 11.19, "O": 65.03, "Zr": 13.99}, "method": "One cell of this glass, which learned potentials quenched from the melt and DFT then relaxed. One cell's values scatter about the glass's. Springs kept the hot anions from pairing. So fast a quench leaves more disorder than a real glass has, and the composition may really crystallise or unmix. VASP then calculated the cells in r²SCAN+rVV10 at one k-point, without spin. A cell counts as relaxed if no force is over 0.15 eV/Å. A learned potential proposes how the ions follow a strain or a field, and directions in which it slides are pinned. That can leave one cell's modulus a fifth too high. The moduli are Voigt's averages, an upper bound. Neighbours are counted within 1.32 times the cation's usual distance to its three nearest anions, and their means are over the cations. The mean bond length averages each kind of bond's median. The formation energy is from the elements' crystals and molecules, whose runs had their own cutoff and k-meshes, with no correction. The electrons' responses are plain r²SCAN's. The spectrum is of independent electrons on a finer mesh, with the empty bands raised by HSE06's shift. Tauc's line is fitted where α is 30,000 to 200,000 per cm, and no gap is given where it ends well below the cells' lowest transitions. The index is at 633 nm, from ε∞ in a finite field, with that spectrum's dispersion.", "check_against_measurements": {"summary": "Against measurements on dense films and bulk glasses of oxides and oxynitrides, this method's mean error, and its root-mean-square error in a change, were: density 1% low and 5% (45 cases); Young's modulus 18% low and 21% (29 cases); index 1% high and 3% (34 cases); dielectric constant κ 3% low and 37% (76 cases); Tauc gap 13% low and 23% (31 cases, and 1 with no value). Over amorphous materials of all sorts, they were 1% high and 2% for 50 bond lengths, and 1% high and 13% for 53 coordination numbers. No formation energy or thermal conductivity was compared.", "properties": {"density": {"bar": "met", "least_change_taken_as_resolved": "12%"}, "Young's modulus": {"bar": "missed, with an error in a change of 21% (23% among films), against a bar of 11% and 64% for predicting no change", "least_change_taken_as_resolved": "26%"}, "refractive index": {"bar": "missed, with an error in a change of 4.1% among films, against a bar of 3.5% and 19% for predicting no change", "least_change_taken_as_resolved": "7%"}, "dielectric constant κ": {"bar": "missed, with an error in a change of 37% (45% among films), against a bar of 15% and 90% for predicting no change", "least_change_taken_as_resolved": "57%"}, "Tauc gap": {"bar": "missed, with an error in a change of 23%, against a bar of 9% and 39% for predicting no change", "least_change_taken_as_resolved": "26%"}, "mean bond length": {"bar": "missed, with an error in a change of 2.7% among films, against a bar of 2% and 22% for predicting no change", "least_change_taken_as_resolved": "4%"}, "mean coordination number": {"bar": "missed, with an error in a change of 13% (15% among films), against a bar of 10% and 69% for predicting no change", "least_change_taken_as_resolved": "17%"}}}, "known_limit": "In the comparison with measurements, five of nine films with much La or Zr had a calculated κ of 1.6 to 1.8 times the measured one, though two of LaLuO₃ had a third too little. So a rise in κ that comes from adding either may not be real.", "atoms_in_the_cell": {"Al": 10, "Hf": 11, "O": 65, "Zr": 14}, "density_g_per_cm3": 6.364, "youngs_modulus_gpa": 135.224, "mean_coordination": 5.857, "mean_bond_length_angstrom": 2.046, "formation_energy_ev_per_atom": -3.565, "bulk_modulus_gpa": 119.743, "shear_modulus_gpa": 51.542, "failures": [], "structure_from_the_learned_potential": {"cubic_cell_side_angstrom": 10.591, "positions_angstrom": {"Al": [[3.84, 3.714, 9.93], [4.834, 9.755, 2.205], [6.188, 7.99, 7.539], [1.146, 9.612, 7.571], [2.253, 6.633, 7.375], [6.647, 1.894, 6.931], [7.623, 0.223, 2.008], [2.027, 3.461, 7.799], [6.626, 0.85, 9.984], [6.77, 10.008, 5.024]], "Hf": [[4.05, 0.344, 8.233], [8.852, 10.312, 8.004], [6.487, 7.371, 3.728], [6.535, 4.209, 0.308], [5.965, 4.182, 4.118], [8.148, 4.645, 6.253], [9.332, 6.406, 1.432], [10.538, 6.065, 4.707], [3.117, 5.75, 4.213], [4.982, 5.079, 7.227], [6.952, 8.061, 0.053]], "O": [[0.033, 0.066, 6.648], [7.823, 3.352, 4.486], [10.119, 1.385, 4.349], [7.949, 9.944, 3.569], [3.328, 10.559, 2.093], [0.743, 0.219, 1.03], [4.055, 6.825, 6.48], [2.778, 7.373, 9.079], [6.653, 6.223, 7.386], [5.508, 7.764, 9.273], [9.198, 6.551, 6.197], [4.931, 0.47, 9.948], [6.078, 0.897, 5.579], [5.892, 0.593, 1.983], [4.757, 2.014, 7.391], [2.003, 2.61, 6.26], [5.079, 2.401, 3.824], [1.338, 6.113, 3.052], [3.132, 5.099, 0.18], [10.357, 8.029, 4.185], [3.282, 0.103, 6.04], [8.53, 2.394, 7.012], [1.679, 5.887, 5.71], [8.616, 4.471, 0.66], [8.295, 10.036, 6.073], [2.077, 10.571, 8.719], [2.646, 1.793, 3.776], [2.774, 2.545, 9.144], [7.776, 8.554, 8.32], [0.289, 3.306, 2.723], [5.317, 9.269, 3.86], [0.477, 5.815, 0.423], [10.045, 4.186, 5.524], [5.253, 4.401, 9.113], [3.001, 7.858, 4.011], [0.33, 3.148, 8.051], [6.727, 3.96, 2.287], [5.038, 6.092, 3.437], [8.706, 4.833, 8.288], [3.135, 4.294, 2.83], [6.374, 8.309, 5.672], [4.911, 9.312, 7.434], [7.133, 5.796, 4.779], [6.344, 3.694, 6.466], [8.712, 1.549, 1.953], [7.364, 2.48, 10.037], [1.032, 10.082, 3.679], [7.041, 0.641, 8.25], [10.42, 8.899, 8.633], [5.225, 8.371, 1.245], [2.936, 4.937, 7.881], [7.68, 7.52, 2.077], [0.56, 6.484, 8.317], [4.861, 3.029, 0.617], [4.191, 4.321, 5.378], [2.273, 2.354, 1.184], [6.042, 6.113, 0.463], [7.515, 10.095, 0.301], [0.26, 3.153, 0.035], [10.515, 8.1, 1.35], [8.664, 7.036, 10.186], [2.51, 7.842, 0.983], [9.333, 5.43, 3.16], [9.791, 1.081, 9.254], [2.018, 8.392, 6.705]], "Zr": [[8.787, 3.355, 2.726], [1.462, 8.369, 2.713], [1.135, 1.37, 10.12], [3.846, 1.96, 5.408], [4.118, 6.957, 0.008], [1.583, 4.389, 1.52], [1.022, 1.324, 2.717], [9.28, 3.176, 9.413], [3.881, 8.797, 5.661], [1.002, 7.559, 10.127], [9.803, 9.944, 4.68], [10.461, 2.336, 6.159], [4.091, 1.895, 2.144], [9.177, 6.854, 8.171]]}}, "structure_relaxed_by_dft": {"cubic_cell_side_angstrom": 10.589, "positions_angstrom": {"Al": [[3.846, 3.709, 9.924], [4.812, 9.752, 2.209], [6.184, 7.991, 7.534], [1.143, 9.608, 7.574], [2.244, 6.63, 7.379], [6.649, 1.899, 6.93], [7.611, 0.22, 2.01], [2.013, 3.473, 7.803], [6.622, 0.86, 9.975], [6.764, 10.01, 5.025]], "Hf": [[4.045, 0.347, 8.228], [8.855, 10.319, 8.002], [6.505, 7.378, 3.753], [6.535, 4.216, 0.303], [5.972, 4.198, 4.098], [8.155, 4.631, 6.252], [9.3, 6.401, 1.414], [10.542, 6.047, 4.698], [3.125, 5.747, 4.214], [4.983, 5.082, 7.225], [6.938, 8.068, 0.042]], "O": [[0.034, 0.063, 6.646], [7.82, 3.349, 4.483], [10.119, 1.376, 4.343], [7.94, 9.928, 3.568], [3.308, 10.572, 2.114], [0.739, 0.202, 1.03], [4.052, 6.829, 6.473], [2.774, 7.364, 9.072], [6.656, 6.227, 7.37], [5.51, 7.736, 9.255], [9.21, 6.533, 6.191], [4.925, 0.48, 9.946], [6.067, 0.896, 5.585], [5.879, 0.589, 2.0], [4.76, 2.032, 7.403], [2.0, 2.608, 6.271], [5.094, 2.41, 3.835], [1.353, 6.096, 3.055], [3.122, 5.084, 0.177], [10.354, 8.014, 4.19], [3.28, 0.112, 6.06], [8.526, 2.398, 7.001], [1.686, 5.887, 5.713], [8.616, 4.467, 0.648], [8.288, 10.051, 6.071], [2.078, 10.555, 8.727], [2.657, 1.801, 3.796], [2.77, 2.55, 9.136], [7.764, 8.564, 8.321], [0.301, 3.284, 2.718], [5.311, 9.255, 3.858], [0.471, 5.801, 0.434], [10.049, 4.176, 5.5], [5.252, 4.423, 9.118], [2.993, 7.857, 4.009], [0.315, 3.178, 8.032], [6.734, 3.961, 2.28], [5.045, 6.11, 3.466], [8.697, 4.836, 8.286], [3.169, 4.279, 2.826], [6.39, 8.313, 5.68], [4.906, 9.309, 7.438], [7.16, 5.792, 4.77], [6.345, 3.694, 6.472], [8.696, 1.546, 1.954], [7.356, 2.487, 10.031], [1.034, 10.064, 3.688], [7.042, 0.649, 8.247], [10.407, 8.894, 8.619], [5.205, 8.397, 1.209], [2.94, 4.939, 7.874], [7.668, 7.524, 2.072], [0.554, 6.481, 8.312], [4.866, 3.032, 0.616], [4.196, 4.323, 5.379], [2.277, 2.335, 1.188], [6.037, 6.123, 0.478], [7.501, 10.102, 0.302], [0.271, 3.15, 0.028], [10.503, 8.083, 1.341], [8.645, 7.026, 10.173], [2.505, 7.837, 0.982], [9.34, 5.421, 3.143], [9.801, 1.092, 9.24], [2.017, 8.389, 6.71]], "Zr": [[8.801, 3.349, 2.733], [1.452, 8.352, 2.707], [1.142, 1.359, 10.123], [3.86, 1.978, 5.418], [4.115, 6.953, 0.002], [1.589, 4.385, 1.525], [1.053, 1.298, 2.723], [9.281, 3.189, 9.414], [3.864, 8.799, 5.662], [0.992, 7.539, 10.127], [9.793, 9.939, 4.678], [10.475, 2.325, 6.149], [4.102, 1.911, 2.156], [9.158, 6.863, 8.158]]}}, "run_times": ["melt and quench on the learned potential PET-MAD-S 1.6 (with VASP's single points, to correct its pressure), 6 runs (100 to 103 atoms): 8,563 to 9,561 s each on 4 vCPUs (AMD EPYC).", "r²SCAN+rVV10 relaxation in VASP, 6 runs (100 to 103 atoms): 291 to 661 s each on 16 vCPUs (AMD EPYC, Intel Xeon).", "r²SCAN response to a field in VASP, 4 runs (100 to 103 atoms): 1,400 to 1,988 s each on 16 vCPUs (AMD EPYC).", "r²SCAN+rVV10 force constants in VASP, 4 runs (100 to 103 atoms): 592 to 829 s each on 16 vCPUs (AMD EPYC, Intel Xeon).", "r²SCAN+rVV10 elastic constants in VASP, 6 runs (100 to 103 atoms): 756 to 1,063 s each on 16 vCPUs (AMD EPYC, Intel Xeon).", "HSE06 levels in VASP, 4 runs (100 to 103 atoms): 240 to 320 s each on 16 vCPUs (AMD EPYC).", "r²SCAN optical spectrum in VASP, 4 runs (100 to 103 atoms): 515 to 825 s each on 16 vCPUs (AMD EPYC, Intel Xeon)."]}